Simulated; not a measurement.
{"formula": "V1.5Fe1.5Se4", "space_group": "C2/m", "property": "random alloy", "of": {"alloy": "(V1-xFex)3Se4", "x": 0.5}, "method": {"name": "r²SCAN on a special quasirandom cell of 56 atoms, at 0 K and without the entropy of mixing", "program": "The DFT code, and icet 4.0 for the arrangement", "known_error": "We have no test on such alloys, and in our tests on eight alloys of two metals, the mixing energy missed the measured or fitted one by 17 meV per atom on average, and by 48 in Cu–Au."}, "notes": ["In our tests on metals, r²SCAN made strong magnets' moments 14% too large on average, and gave moments to many that have no magnetic order, which can also shift a mixing energy.", "Without a U, r²SCAN's gap in a compound with moments on an open d shell can be several times too narrow, or missing.", "V is spread evenly over 2 kinds of site, though real atoms may prefer one.", "The formation energy is relative to bcc V, ferromagnetic bcc Fe and trigonal Se."], "values": {"mixing_energy_meV_per_atom": 26.0, "interaction_parameter_eV_per_shared_site": 0.243, "formation_energy_eV_per_atom": -0.663, "net_spin_moment_μB_per_atom": null, "mean_sizes_of_spin_moments_in_atomic_spheres_μB": {"V": 1.71, "Fe": 3.38, "Se": 0.08}, "density_g_per_cm3": 5.87, "volume_Å3_per_atom": 19.23, "volume_above_vegards_law_percent": -4.1}, "structure": {"cell": {"a": 13.181, "b": 3.624, "c": 6.373, "beta": 117.84}, "sites": [[{"V": 0.5, "Fe": 0.5}, "2a", 0, 0, 0], [{"V": 0.5, "Fe": 0.5}, "4i", 0.2536, 0, 0.2951], ["Se", "4i", 0.115, 0, 0.4525], ["Se", "4i", 0.3653, 0, 0.0272]], "relaxed_in": "r²SCAN", "starting_structure": "one between the relaxed V3Se4 and Fe3Se4, both begun in the structure of V3Se4, which is a measured one from the Crystallography Open Database"}, "ground_state": {"method": "r²SCAN", "program": "dft", "energy_above_hull_meV_per_atom": 75}, "notes_on_the_results": {"notes": ["Fe3Se4 keeps this space group, but differs much from V3Se4 in its atoms' places or its cell's shape, and the mixing energy and Vegard's law are taken from that form.", "Among measured and predicted phases the hull is of Fe4Se5 (P4/n), V3Se4 (C2/m) and V5Se8 (C2/m), and lies 49 meV per atom below those end members.", "The mixing energy takes the end members on the cell's own k-points, and would be 26.1 meV per atom with them on their usual meshes. In our tests on small cells of metals, the k-points left errors of up to 4 meV per atom in the mixing energy.", "The cell's spins were started in the antiferromagnetic order that was found for Fe3Se4. No other start was tried, so a lower state may exist, and a real alloy's spins may be disordered. The mixing energy is taken from each end member's own lowest state, which for V3Se4 is antiferromagnetic.", "The cell's net moment of 0.17 μB per atom doesn't count as a value, since it depends on how this one arrangement shares the atoms between the two directions of spin.", "The structure is the supercell's average, in V3Se4's symmetry, and the atoms lie up to 0.23 Å from its sites. A learned potential took the relaxation's first steps, and DFT finished it."]}, "run_times": {"this_property": ["r²SCAN single point, 2 runs (7 atoms): 8 s (80 k-points, spin-polarised) and 12 s (384 k-points, light settings) on 4 vCPUs (AMD EPYC).", "r²SCAN single point, 33 runs (spin-polarised): from 5 s (7 atoms, 384 k-points, light settings) to 42 s (14 atoms, 480 k-points) on 16 vCPUs (AMD EPYC), summing to 7.0 min.", "r²SCAN relaxation, 8 runs (spin-polarised): from 10 s (7 atoms, 288 k-points, 2 steps) to 40 s (14 atoms, 180 k-points, 7 steps) on 16 vCPUs (AMD EPYC), summing to 3.1 min.", "r²SCAN single point with band energies, 3 runs (14 atoms, 480 k-points, spin-polarised): from 37 s (bands at 30 k-points) to 86 s (bands at 484 k-points) on 16 vCPUs (AMD EPYC), summing to 2.7 min.", "The learned potential PET-OMat, first guess at the structure, which DFT may not use (7 atoms): 7 s on 4 vCPUs (Intel Xeon).", "r²SCAN single point, 2 runs (7 atoms): 12 s (384 k-points, light settings) and 19 s (96 k-points, spin-polarised) on 4 vCPUs (Intel Xeon).", "r²SCAN single point, 43 runs (spin-polarised): from 5 s (7 atoms, 480 k-points, light settings) to 4.5 min (56 atoms, 100 k-points) on 16 vCPUs, summing to 19 min.", "r²SCAN relaxation, 13 runs (spin-polarised): from 10 s (14 atoms, 150 k-points, 3 steps) to 3.9 min (56 atoms, 36 k-points, 5 steps) on 16 vCPUs, summing to 16 min.", "r²SCAN single point with band energies (14 atoms, 384 k-points, bands at 434 k-points, spin-polarised): 2.8 min on 16 vCPUs (Intel Xeon).", "The learned potential PET-OMat, relaxations of the shaken end members, with the choice of their supercell (56 atoms): 68 s on 4 vCPUs (AMD EPYC).", "icet and the learned potential PET-OMat, search for a special quasirandom structure, and its relaxation to start DFT from (56 atoms): 2.7 min on 4 vCPUs (AMD EPYC).", "r²SCAN relaxation, unconverged, 2 runs (56 atoms, 36 k-points, spin-polarised, 6 steps): 6.7 to 15 min each on 16 vCPUs.", "Together these used 19 vCPU-hours.", "Its runs, timed or not, include those on its pure end members."]}}